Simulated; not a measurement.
{"formula": "PtAg3Au12", "space_group": "P4/mmm", "property": "Mössbauer parameters", "of": {"nucleus": "197Au"}, "method": {"name": "r²SCAN", "program": "dft", "known_error": "Those of linear gold(I) were 11 to 38% too small, and those of square-planar gold(III) up to 1.9 mm/s off, most of all where the measured one is near zero."}, "notes": ["Spin–orbit coupling is left out, which can move the gradients at and beside Pt and Au. In our tests it moved some heavy elements' by next to nothing, and Bi's in Bi₂Se₃ by over half.", "Where the asymmetry is near 1, the signs and Vzz's axis say little."], "caution": "Some of these results are doubtful; see the notes after them.", "values": {"sites": {"Au1": {"isomer_shift_mm_per_s": null, "quadrupole_splitting_mm_per_s": 0.7, "Vzz_1e21_V_per_m2": 6.63, "asymmetry": 0, "Vzz_axis": "along c"}, "Au2": {"isomer_shift_mm_per_s": null, "quadrupole_splitting_mm_per_s": -0.44, "Vzz_1e21_V_per_m2": -4.14, "asymmetry": 0, "Vzz_axis": "along c"}, "Au3": {"isomer_shift_mm_per_s": null, "quadrupole_splitting_mm_per_s": -0.37, "Vzz_1e21_V_per_m2": -3.48, "asymmetry": 0, "Vzz_axis": "along c"}, "Au4": {"isomer_shift_mm_per_s": null, "quadrupole_splitting_mm_per_s": -0.21, "Vzz_1e21_V_per_m2": -1.75, "asymmetry": 0.93, "Vzz_axis": "at right angles to c"}, "Au5": {"isomer_shift_mm_per_s": null, "quadrupole_splitting_mm_per_s": -0.44, "Vzz_1e21_V_per_m2": -4.13, "asymmetry": 0.11, "Vzz_axis": "at right angles to c"}}}, "structure": {"cell": {"a": 4.112, "c": 16.375}, "sites": [["Pt", "1a", 0, 0, 0], ["Ag", "1b", 0, 0, 0.5], ["Ag", "2g", 0, 0, 0.2475], ["Au", "1c", 0.5, 0.5, 0], ["Au", "1d", 0.5, 0.5, 0.5], ["Au", "2h", 0.5, 0.5, 0.2484], ["Au", "4i", 0, 0.5, 0.1227], ["Au", "4i", 0, 0.5, 0.374]], "relaxed_in": "r²SCAN", "starting_structure": "a calculated one from the Alexandria database"}, "ground_state": {"method": "r²SCAN", "program": "dft", "energy_above_hull_meV_per_atom": 9, "magnetic_order": "none"}, "notes_on_the_results": {"notes": ["The parameters are for atoms at rest. Velocities are for the γ ray of 77.3 keV. The splitting has the sign of eQVzz, for the ground level's tabulated quadrupole moment Q of +547 mb (Stone, IAEA, INDC(NDS)-0833, 2021). A site's number counts its element's sites in the structure's order.", "At Au1 the isomer shift comes out as −0.80 mm/s.", "At Au2 the isomer shift comes out as −0.11 mm/s.", "At Au2, a coarser mesh of k-points changes the quadrupole splitting by 0.05 mm/s.", "At Au3 the isomer shift comes out as −0.17 mm/s.", "At Au3, a coarser mesh of k-points changes the quadrupole splitting by 0.03 mm/s.", "At Au4 the isomer shift comes out as −0.49 mm/s.", "At Au4, a coarser mesh of k-points changes the quadrupole splitting by 0.02 mm/s.", "At Au5 the isomer shift comes out as −0.16 mm/s.", "At Au5, a coarser mesh of k-points changes the quadrupole splitting by 0.02 mm/s.", "By Löwdin's projections in the DFT code, Au1's d orbitals hold 9.74 electrons, and dxy + dx²−y² − (dxz + dyz)/2 − dz² is −0.01, with z along the axis of Vzz; Au2's d orbitals hold 9.79 electrons, and dxy + dx²−y² − (dxz + dyz)/2 − dz² is +0.01, with z along the axis of Vzz; Au5's d orbitals hold 9.78 electrons, and dxy + dx²−y² − (dxz + dyz)/2 − dz² is +0.01, with z along the axis of Vzz. These counts move charge from anions to cations, so they compare only between sites with like neighbours, and to about 0.03 electron. A positive imbalance makes Vzz more positive, but uneven p orbitals, which aren't counted, often outweigh it.", "The isomer shift is against a source in Pt, from the density at the nucleus by a straight line that is fitted to the measured shifts of 12 sites. It misses those by nearly a fifth of their range, so the shift isn't given as a value."]}, "run_times": {"this_property": ["r²SCAN single point with electric field gradients (16 atoms, 676 k-points): 63 s on 4 vCPUs (Intel Xeon).", "r²SCAN single point with electric field gradients on a coarser k-mesh as a check (16 atoms, 324 k-points): 70 s on 4 vCPUs (Intel Xeon).", "r²SCAN single point (16 atoms, 768 k-points): 45 s on 16 vCPUs (Intel Xeon).", "Together these used 21 vCPU-minutes."]}}